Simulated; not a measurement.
{"title": "On fluorinated α-Al₂O₃(0001), with 15.3 F per nm², Sn(acac)₂ hands one acac to one Al atom, and leaves with one of the surface's halogen atoms", "sort": "barrier of a ligand exchange", "process": "A model of a step in thermal atomic layer etching. Materials and reagents are varied systematically, so this pair needn't be a known or workable etch.", "equation": "F* + Sn(acac)₂ → acac* + SnF(acac)", "notation": "A star marks what is bound to the surface. Each gas is the one written molecule, though some would condense or form dimers, as those of Al and Ga do strongly. acac is acetylacetonate.", "surface": "fluorinated α-Al₂O₃(0001), with 15.3 F per nm². The reacting atom is one of the top Al atoms, chosen for its bonds to F. It starts with 3 O and 3 F as neighbours, of which no F is terminal. Only paths that hand the ligand to that atom were searched.", "series": [{"series": "On fluorides and fluorinated surfaces, Sn(acac)₂ hands one acac to a metal atom, and leaves with one of the surface's halogen atoms", "what_changes": "the surface", "here": "fluorinated α-Al₂O₃(0001), with 15.3 F per nm²"}, {"series": "On surfaces of Al₂O₃ that end in a halide, Sn(acac)₂ hands one acac to a metal atom, and leaves with one of the surface's halogen atoms", "what_changes": "the face or the site", "here": "fluorinated α-Al₂O₃(0001), with 15.3 F per nm²"}, {"series": "On fluorinated α-Al₂O₃(0001), with 15.3 F per nm², a reagent hands one acac to one Al atom, and leaves with one of the surface's halogen atoms", "what_changes": "the reagent", "here": "Sn(acac)₂"}], "method": {"slab": "The slab was cut from the bulk crystal, with 4 Al–O₃–Al layers, of which the lowest is held. Each outer Al and its three O were replaced by three F. Its back has the same ending, which is held too. For this record DFT relaxed all but the 28 held atoms of the slab's 126 (Al₄₂O₄₂F₄₂), in a periodic cell of 12.58 by 12.58 Å at 120° (1.37 nm²) that is 27.5 Å high.", "dft": "Plane-wave PAW DFT, with a cutoff of 570 eV (around which the plane waves fade out), the Γ point alone, Gaussian smearing of 0.02 eV and a dipole correction. Each gas is one molecule in a box, at the same cutoff. Structures were converged on r²SCAN+rVV10's own forces, to 0.03 eV/Å unless a doubt says otherwise, by our optimiser, in which a learned potential only chooses the next point. Each energy is then a single point with a search for lower electronic states, magnetic ones included. The values in HSE06-D3(BJ), rev-vdW-DF2, RPBE and ωB97M-V are such single points on r²SCAN+rVV10's structures, and not those methods' own minima or saddles. RPBE has no dispersion term, so can put a state that dispersion binds, as it does a large adsorbed molecule, far too high.", "search": "Paths were searched with the potential PET-MAD (PET-MAD-S 1.6, learned from r²SCAN without spin), with D3(BJ) added. From 64 choices of reacting atoms it relaxed 364 poses with the bonds half made, tried to climb from 69 of them to saddles, and drove the bonds from 30 other starts, and found 44 paths, repeats included. The choices were of these sorts: Sn goes to a bridging F of the same Al atom; Sn goes to a bridging F that isn't bonded to that Al atom. 3 of the lowest paths were then tried in the DFT run that was kept. A path, or another reaction altogether, may exist. Where a path's products lie above its saddle, it was ranked mostly by their energy in the potential.", "warnings": "The optimiser's points go through the program's interface for dynamics, which can warn of a trajectory's energy whenever the search jumps to an unrelated structure. A real change of electronic state at a given structure shows against its single point, and is then listed as a doubt."}, "known_errors": ["This sort missed our check against the temperatures at which chlorosilanes begin to exchange Cl for F on fluoride powders, which tests only an order. Over 14 cases, the path's highest point over the free reagent in r²SCAN+rVV10 put 16 of 22 like pairs (73%) in the measured order, where the mark was 75% and chance gives 50%. No other reagent or sort of surface was tested. Si(CH₃)₄, which doesn't react, lay above SiCl₄ on 5 of the 5 fluorides that have both values, where the mark was 5 of 6. No single step's measured barrier was found.", "A search with twice the effort and another seed led DFT to a highest saddle or a product over 0.1 eV lower in 8 of 28 repeated cases (by up to 1.19 eV), and to another sort of outcome in 3. On bare oxides alone, it found a lower one in 4 of 7. A finer k-mesh changed 14 cases' energies by 0.003 eV on average (0.4% of their mean size), and by at most 0.01.", "Molecules and crystals passed our check of the changes between like cases, against measured or tabulated enthalpies, which include the vibrations that these energies lack. r²SCAN+rVV10's mean errors, with their shares of the enthalpies' mean size, were 0.17 eV (5%) for 19 sublimations of halides, 0.10 eV (9%) for 13 gaseous dimers and adducts, 0.31 eV (33%) for 9 gas reactions that each exchange two to four F for Cl (half of it from InF₃ alone) and 0.33 eV (35%) for 4 reactions that form gaseous acetylacetonates. In the first two groups its values mostly lie above the enthalpies. On r²SCAN+rVV10's structures the four shares were 4, 8, 50 and 52% in HSE06-D3(BJ); 11, 10, 39 and 46% in rev-vdW-DF2; 43, 42, 41 and 53% in RPBE; 4, 5, 35 and 24% in ωB97M-V.", "Energies are electronic ones, extrapolated to no smearing, with no zero-point, thermal or entropy terms and no spin–orbit coupling. They hold for this slab and coverage, and the slab's size wasn't varied for this case.", "No deeper bound state was searched for in this case."], "doubts": ["Its metal atoms are sixfold, under a closed layer of bridging F, so it's probably far less reactive than a rough fluorinated surface.", "Some of these results are doubtful; see the notes after them."], "reacting_bonds": {"where_the_product's_search_began": "Sn goes to a bridging F of the same Al atom", "bonds_to_form": ["O134–Al104", "Sn127–F113"], "bonds_to_break": ["Sn127–O128", "Sn127–O134"], "bonds_free_to_break_or_stay": ["F113–Al104"]}, "outcome": "No path for this step was found, so the barrier is unknown. The search ended thus: “The search hadn't ended after 540 DFT calculations.” The product is the lowest that a separate search with the potential found, relaxed by DFT.", "values": [{"quantity": "barrier", "definition": "No path was found.", "eV": null}, {"quantity": "adsorption energy", "definition": "The energy of the adsorbed complex less that of the reactants apart. It's negative where the gas binds, before it reacts. Only places near the reacting sites were searched.", "eV": {"r²SCAN+rVV10": -0.65, "HSE06-D3(BJ)": -0.83, "rev-vdW-DF2": -0.56, "RPBE": 0.42, "ωB97M-V": -0.72}, "agreement": "The slab's 4 methods with dispersion agree on the sign, and span 0.27 eV, or 42% of r²SCAN+rVV10's value. RPBE, without dispersion, has the opposite sign to r²SCAN+rVV10."}, {"quantity": "reaction energy", "definition": "The energy of the products apart less that of the reactants apart. It's negative where the step releases energy.", "eV": {"r²SCAN+rVV10": 1.41, "HSE06-D3(BJ)": 1.18, "rev-vdW-DF2": 1.36, "RPBE": 1.87, "ωB97M-V": 1.16}, "agreement": "The slab's 4 methods with dispersion agree on the sign, and span 0.25 eV, or 18% of r²SCAN+rVV10's value. RPBE, without dispersion, has the same sign as r²SCAN+rVV10."}, {"quantity": "reaction energy once the surface has settled", "definition": "The same equation's energy, with the surface after in the lowest form that a separate search found for the ligand on that atom. It was relaxed by DFT, at a cutoff of 570 eV throughout, and no path to it was calculated. This record's doubts don't cover that form.", "eV": {"r²SCAN+rVV10": 0.98, "rev-vdW-DF2": 0.93, "RPBE": 1.23, "HSE06-D3(BJ)": 0.77, "ωB97M-V": 0.8}, "agreement": "The slab's 4 methods with dispersion agree on the sign, and span 0.21 eV, or 21% of r²SCAN+rVV10's value. RPBE, without dispersion, has the same sign as r²SCAN+rVV10."}], "notes": ["DFT also converged a saddle of a proposed path, at +0.05 eV from the reactants apart, which isn't on the path that is given."], "states": {"about": "All of these are r²SCAN+rVV10's, unless a key names another method. An atom's number is its place in the cell, and a bonded neighbour is any atom within about 1.3 times the sum of the covalent radii, which at a saddle can be a mere contact. Energies count from the surface before the step, with any arriving gas far away. Stiff vibrations are the harmonic ones above 1300 cm⁻¹, of the atoms around the reacting bonds alone. A slab's gap and edges are those of the whole thin slab at its k-points, surface states and underside included, so they aren't the material's own. Where a molecule has no bound empty level, its LUMO is a state of its box. The dipole is the whole cell's, and is positive where its positive end is on top.", "in_order": [{"state": "the surface before the step", "is": "a minimum", "lengths_Å": {"F113–Al104": 1.76}, "bonded_neighbours_Å": {"Al104": "F113 1.76, F116 1.76, F120 1.76, O79 1.92, O74 1.92, O73 1.92", "F113": "Al104 1.76, Al95 1.85"}, "bader_charges_e": {"Al104": 2.62, "F113": -0.89}, "gap_eV": {"r²SCAN+rVV10": 7.71, "HSE06-D3(BJ)": 8.7}, "band_edges_from_the_vacuum_eV": {"r²SCAN+rVV10": {"highest_filled": -9.32, "lowest_empty": -1.61}, "HSE06-D3(BJ)": {"highest_filled": -10.19, "lowest_empty": -1.5}}, "dipole_e_Å": -0.04}, {"state": "the arriving gas", "is": "a molecule of SnC₁₀H₁₄O₄", "lengths_Å": {"Sn127–O128": 2.26, "Sn127–O134": 2.15}, "stiff_vibrations_per_cm": [1402, 1562], "bonded_neighbours_Å": {"Sn127": "O134 2.15, O148 2.15, O128 2.26, O142 2.26", "O128": "C129 1.26, Sn127 2.26", "O134": "C132 1.28, Sn127 2.15"}, "bader_charges_e": {"Sn127": 1.45, "O128": -1.24, "O134": -1.25}, "homo_lumo_gap_eV": {"r²SCAN+rVV10": 3.75, "HSE06-D3(BJ)": 4.62}}, {"state": "the adsorbed complex", "is": "a minimum off the path, the lowest that was found with the gas whole, which may lie at another site", "energy_eV": -0.65, "lengths_Å": {"Sn127–O128": 2.16, "Sn127–O134": 2.29, "Sn127–F116": 3.2, "Sn127–F121": 3.48}, "stiff_vibrations_per_cm": [1395, 1557], "bonded_neighbours_Å": {"F116": "Al104 1.76, Al96 1.84", "F121": "Al101 1.76, Al97 1.84", "Sn127": "O142 2.14, O128 2.16, O148 2.27, O134 2.29", "O128": "C129 1.28, Sn127 2.16", "O134": "C132 1.26, Sn127 2.29"}, "bader_charges_e": {"F116": -0.9, "F121": -0.9, "Sn127": 1.48, "O128": -1.25, "O134": -1.24, "sum over the atoms from the gas": 0.06}, "gap_eV": {"r²SCAN+rVV10": 3.62, "HSE06-D3(BJ)": 4.48}, "dipole_e_Å": 0.25}, {"state": "the surface after the step", "is": "a minimum", "lengths_Å": {"O134–Al104": 1.8}, "stiff_vibrations_per_cm": [1330, 1751], "bonded_neighbours_Å": {"Al104": "F120 1.75, F116 1.77, O134 1.80, O73 1.93, O74 1.94, O79 1.95", "O128": "C129 1.21", "O134": "C132 1.41, Al104 1.80, Al95 1.92"}, "bader_charges_e": {"Al104": 2.61, "O128": -1.16, "O134": -1.46}, "gap_eV": {"r²SCAN+rVV10": 4.24, "HSE06-D3(BJ)": 5.59}, "band_edges_from_the_vacuum_eV": {"r²SCAN+rVV10": {"highest_filled": -5.89, "lowest_empty": -1.65}, "HSE06-D3(BJ)": {"highest_filled": -6.79, "lowest_empty": -1.19}}, "dipole_e_Å": 0.29, "other_bonds_since_the_reactants": "Al95–O134 formed"}, {"state": "the leaving gas", "is": "a molecule of SnC₅H₇O₂F", "lengths_Å": {"Sn127–F113": 1.96}, "bonded_neighbours_Å": {"F113": "Sn127 1.96", "Sn127": "F113 1.96, O142 2.13, O148 2.13"}, "bader_charges_e": {"F113": -0.76, "Sn127": 1.44}, "homo_lumo_gap_eV": {"r²SCAN+rVV10": 3.84, "HSE06-D3(BJ)": 4.66}}]}, "structures": {"about": "Positions in Å of the reacting groups and the atoms that hold them, with the vacuum along +z. The minima and saddles are r²SCAN+rVV10's. The slab is periodic in its plane, so two bonded atoms may be printed a cell apart.", "the surface before the step": "O73 1.11 0.96 10.24; O74 0.28 -1.44 10.24; O79 -1.39 0.48 10.24; Al95 2.70 0.52 11.16; Al104 0.00 0.00 11.48; F113 1.52 -0.31 12.31; F116 -1.03 -1.15 12.31; F120 -0.49 1.47 12.31", "the surface after the step": "O73 1.12 0.95 10.29; O74 0.28 -1.44 10.27; O79 -1.39 0.48 10.25; Al95 2.69 0.52 11.23; Al104 -0.01 0.01 11.53; F116 -1.07 -1.17 12.31; F120 -0.54 1.48 12.31; O128 0.76 2.77 14.47; C129 1.76 2.14 14.71; C130 3.04 2.81 15.16; C131 1.77 0.66 14.77; C132 1.58 -0.35 13.92; C133 1.44 -1.75 14.44; O134 1.48 -0.24 12.52; H135 3.18 2.61 16.22; H136 2.98 3.88 15.00; H137 3.91 2.38 14.64; H138 1.91 0.32 15.80; H139 0.42 -2.09 14.31; H140 1.67 -1.77 15.50; H141 2.09 -2.45 13.92"}, "notes_on_the_results": {"doubts": ["The given product leaves the surface 0.43 eV above its lowest form, so its reaction energy, and any rise to its products, overstate what the exchange has to cost."]}, "run_times": ["search for a molecule's low forms with the learned potential OrbMol-v2, 2 runs (16 to 29 atoms): 108 to 932 s each on 8 vCPUs (AMD EPYC).", "search for the step's paths with the learned potential PET-MAD and D3(BJ), 2 runs (155 atoms): 15,491 to 21,274 s each on 16 vCPUs (AMD EPYC).", "r²SCAN+rVV10 relaxation, with the learned potential PET-MAD choosing the steps, 14 runs (126 to 155 atoms): 31 to 428 s each on 16 vCPUs (AMD EPYC, AMD EPYC 9755, Intel Xeon).", "r²SCAN+rVV10 single point, with a search for lower electronic states, 14 runs (126 to 155 atoms): 44 to 260 s each on 16 vCPUs (AMD EPYC, AMD EPYC 9755, Intel Xeon).", "r²SCAN+rVV10 relaxation of a molecule in the DFT code, with the learned potential PET-MAD choosing the steps, 2 runs (29 atoms): 73 to 370 s each on 16 vCPUs (AMD EPYC).", "r²SCAN+rVV10 single point of a molecule in the DFT code, with a search for lower electronic states, 2 runs (29 atoms): 47 s each on 16 vCPUs (AMD EPYC).", "r²SCAN+rVV10 search for saddles and their ends in the DFT code, with the learned potential PET-MAD choosing the steps, 2 runs (155 atoms): 8,991 to 9,904 s each on 16 vCPUs (AMD EPYC).", "search for the lowest product with the learned potential PET-MAD and D3(BJ) (155 atoms): 639 s on 16 vCPUs (Intel Xeon).", "r²SCAN+rVV10 relaxation of a molecule in the DFT code, with the learned potential PET-MAD choosing the steps, 2 runs (16 atoms): 46 to 56 s each on 8 vCPUs (AMD EPYC).", "r²SCAN+rVV10 single point of a molecule in the DFT code, with a search for lower electronic states, 3 runs (16 atoms): 53 to 117 s each on 8 vCPUs (AMD EPYC, Intel Xeon).", "rev-vdW-DF2 single point of a molecule in the DFT code, with a search for lower electronic states, 2 runs (29 atoms): 32 to 41 s each on 16 vCPUs (AMD EPYC).", "RPBE single point of a molecule in the DFT code, with a search for lower electronic states, 2 runs (29 atoms): 17 to 22 s each on 16 vCPUs (AMD EPYC, Intel Xeon).", "HSE06-D3(BJ) single point of a molecule in the DFT code, with a search for lower electronic states, 4 runs (16 to 29 atoms): 10 to 19 s each on one H200.", "ωB97M-V single point of a molecule in the DFT code, with a search for lower electronic states, 2 runs (16 to 29 atoms): 19 to 26 s each on one H100.", "rev-vdW-DF2 single point of a molecule in the DFT code, with a search for lower electronic states, 2 runs (16 atoms): 34 to 44 s each on 8 vCPUs (AMD EPYC).", "RPBE single point of a molecule in the DFT code, with a search for lower electronic states, 2 runs (16 atoms): 20 to 27 s each on 8 vCPUs (AMD EPYC).", "rev-vdW-DF2 single point, with a search for lower electronic states, 6 runs (126 to 155 atoms): 33 to 224 s each on 16 vCPUs (AMD EPYC, AMD EPYC 9755, Intel Xeon).", "RPBE single point, with a search for lower electronic states, 6 runs (126 to 155 atoms): 27 to 97 s each on 16 vCPUs (AMD EPYC, AMD EPYC 9755, Intel Xeon).", "HSE06-D3(BJ) single point, with a search for lower electronic states, 3 runs (126 to 155 atoms): 301 to 758 s each on 16 vCPUs (AMD EPYC, Intel Xeon).", "ωB97M-V single point, with a search for lower electronic states, 3 runs (126 to 155 atoms): 804 to 1,976 s each on 16 vCPUs (AMD EPYC, Intel Xeon).", "r²SCAN+rVV10 force constants by finite differences in the DFT code, 5 runs (29 to 155 atoms): 433 to 2,605 s each on 16 vCPUs (AMD EPYC, Intel Xeon).", "r²SCAN+rVV10 force constants by finite differences in the DFT code (16 atoms): 155 s on 8 vCPUs (AMD EPYC).", "HSE06-D3(BJ) single point, with a search for lower electronic states, 2 runs (139 to 155 atoms): 16 s each on one H100.", "ωB97M-V single point, with a search for lower electronic states, 2 runs (139 to 155 atoms): 31 to 33 s each on one H100.", "search for low forms with the learned potential PET-MAD and D3(BJ), 3 runs (122 to 139 atoms): 1,740 to 3,871 s each on 16 vCPUs (AMD EPYC, Intel Xeon).", "search for low forms with the learned potential PET-MAD and D3(BJ) (126 atoms): 1,660 s on 32 vCPUs (Intel Xeon).", "HSE06-D3(BJ) single point, with a search for lower electronic states (126 atoms): 12 s on one H200.", "ωB97M-V single point, with a search for lower electronic states (126 atoms): 25 s on one H200.", "r²SCAN+rVV10 relaxation of a molecule in the DFT code, with the learned potential OrbMol-v2 choosing the steps, 2 runs (16 to 29 atoms): 28 to 823 s each on 16 vCPUs (AMD EPYC).", "ωB97M-V single point of a molecule in the DFT code, with a search for lower electronic states, 2 runs (16 to 29 atoms): 23 to 29 s each on one H200."]}